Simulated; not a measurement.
{"formula": "HfTiS4", "space_group": "P2/m", "property": "lattice thermal conductivity", "of": {"temperature_K": 600}, "method": {"name": "the phonons' Boltzmann equation with three-phonon, four-phonon and isotope scattering, and wave-like tunnelling between branches, on forces from r²SCAN+rVV10", "program": "The DFT code, phono3py 4.13 and FourPhonon 1.3, with our own scripts for the force constants", "known_error": "In our tests near 300 K, some in PBEsol, crystals that were too anharmonic for this method or had imaginary modes came out at 0.3 to 4 times the measured value."}, "notes": ["Hf and Ti are ordered here on sites with like surroundings, over which a real sample may mix them at random. The conductivity is the ordered model's. Scattering by disorder is left out, so the disordered alloy's may be several times lower, above all where it mixes unlike masses.", "An element's sites are numbered in the order in which the structure lists them.", "Wavevectors q are in the reciprocal axes of the conventional cell.", "The values leave out spin–orbit coupling."], "caution": "Some of these results are doubtful; see the notes after them.", "values": {"conductivity_W_per_m_K": null}, "structure": {"cell": {"a": 6.107, "b": 3.527, "c": 5.803, "beta": 90.07}, "sites": [["Hf", "1a", 0, 0, 0], ["Ti", "1e", 0.5, 0.5, 0], ["S", "2m", 0.344, 0, 0.2415], ["S", "2n", 0.1769, 0.5, 0.7517]], "relaxed_in": "r²SCAN+rVV10", "starting_structure": "a calculated one from the Alexandria database"}, "ground_state": {"method": "r²SCAN+rVV10", "program": "dft", "energy_above_hull_meV_per_atom": 18, "magnetic_order": "none"}, "notes_on_the_results": {"notes": ["The conductivity isn't settled, since at 600 K the calculated widths of its phonons are on average 17.8% of their frequencies, counting none as over 100%, and we trust this perturbation theory only up to 8%. The fitted force constants give no imaginary phonon.", "Much of the heat would pass by tunnelling between modes, which this method overestimates in a crystal of weakly bound layers, chains or molecules. The solution itself came to 1.62 W/(m K), as a mean over directions. That and the figures below may be far off, and count as no values. In our tests, crystals that were too anharmonic mostly came out at 0.4 to 0.9 times their measured conductivities, but CuI at 4 times. The force constants were fitted to the forces in 244 randomly displaced supercells, with Born charges found by perturbation theory with r²SCAN.", "By direction, the solution came to 1.50 W/(m K) along a, 2.60 along b and 0.75 along c. The lowest isn't settled, since much of it is tunnelling between modes, which this method overestimates across weakly bound layers or chains.", "The heat capacity is 1.93 MJ/(m³ K). In displacements as large as classical thermal motion's, the cubic forces are 24% of the harmonic ones. The strongest bonds set that figure, which says little of a loosely held atom. Over all the modes, most of which carry little heat, the phonons' widths are on average 17.8% of their frequencies. Four-phonon collisions make 24% of the scattering of those that carry the heat.", "Half of the heat is carried by phonons below 41 cm⁻¹, and nine tenths below 143, in a spectrum that reaches 371. Half is carried by free paths of over 15 nm, in modes that hold 0.78% of the heat capacity. Half is carried by phonons that are faster than 2.6 km/s, and half by those that live longer than 4.8 ps. These medians follow whichever modes still carry the heat, so more scattering can raise them.", "By frequency, in steps of 20 cm⁻¹ from zero, the shares of the heat are 16, 31, 16, 10, 7, 5, 5, 2, 2 and 2%, with 5% above 200. By branch, counted from the lowest at each wavevector, the first 6 carry 30, 20, 23, 12, 7 and 2%, and the other 12 together 6%.", "These are the 8 modes with the largest shares of the heat on this mesh of 2,057 wavevectors, each with its number of equivalent wavevectors, its frequency, speed and lifetime, and their joint share: branch 3 at q = (0, 1/17, 1/11), ×4, 33 cm⁻¹, 5.3 km/s, 9.1 ps, 2.2%; branch 1 at q = (0, 1/17, 1/11), ×4, 17 cm⁻¹, 2.4 km/s, 45 ps, 2.1%; branch 2 at q = (0, 1/17, 1/11), ×4, 21 cm⁻¹, 3.3 km/s, 20 ps, 1.9%; branch 3 at q = (1/11, 0, 0), ×2, 28 cm⁻¹, 5.6 km/s, 13 ps, 1.8%; branch 3 at q = (1/11, 0, −1/11), ×2, 29 cm⁻¹, 5.3 km/s, 15 ps, 1.7%; branch 2 at q = (0, 1/17, 0), ×2, 20 cm⁻¹, 3.5 km/s, 26 ps, 1.6%; branch 1 at q = (0, 1/17, 0), ×2, 10 cm⁻¹, 1.7 km/s, 100 ps, 1.6%; branch 3 at q = (0, 0, 1/11), ×2, 15 cm⁻¹, 2.8 km/s, 39 ps, 1.5%. The modes nearest Γ also stand for the longer waves that the mesh misses, so their shares, and those of the lowest frequencies, depend on the mesh. The four-phonon rates are sampled at random, so the lifetime and share of a mode that is scattered mostly that way can be far off.", "It would be 38% higher without four-phonon scattering, the same with one isotope of each element, and 2% lower by relaxation times, which treat every collision as resisting the flow. Tunnelling between modes gives 23% of it, or 0.37 W/(m K), which is left out of the shares of the heat above. Our own correction for the longest sound waves, which phono3py's mesh samples poorly, gives 9% of the conductivity. In grains of 100 nm, whose walls scatter every phonon, it is 1.36 W/(m K), or 84% as much. That includes 0.37 W/(m K) of tunnelling, which was calculated again with the walls' scattering added to the modes' widths. Of the heat in those grains, tunnelling aside, half is carried below 49 cm⁻¹ and nine tenths below 164, and the lowest three branches carry 66%. Tunnelling isn't calculated again for the mean values without four-phonon scattering and with one isotope of each element, but is held at 0.37 W/(m K).", "By the fitted force constants, the lowest optical mode at Γ is 39 cm⁻¹, moving the atoms mostly along b, with 81% of its kinetic energy on Ti and 15% on S (15% on S1); and the lowest mode of the waves that double the cell, at q = (0, 0, 1/2), is 25 cm⁻¹, moving the atoms mostly along b, with 51% of its kinetic energy on Ti, 32% on Hf and 17% on S (13% on S2). Under 40 cm⁻¹ the fit can be off by tens of cm⁻¹, and can hide a weak instability. A mode can be low because its atoms are heavy, so these shares needn't show which atom is held most loosely.", "At 600 K its phonons are strongly damped. Heat then also shifts their frequencies, which is left out, and can change the value by a third or more.", "A separate calculation of its harmonic spectrum, by frozen waves, found no imaginary mode at its own wavevectors.", "The remaining notes are on the crystal's structure and ground state.", "At its size, the gap in r²SCAN+rVV10 is typically 20 to 40% too narrow, by our tests, and can be under half the real one."]}, "run_times": {"this_property": ["Drawing of randomly displaced supercells: 1 s on 4 vCPUs (AMD EPYC).", "r²SCAN+rVV10 single point, 160 runs: from 19 s (24 atoms, 2×2×2 k-mesh) to 37 s (24 atoms, 15 k-points) on 4 vCPUs (Intel Xeon), summing to 70 min.", "r²SCAN+rVV10 single point, 88 runs: from 4 s (30 atoms, 10 k-points) to 28 s (30 atoms, 15 k-points) on 16 vCPUs, summing to 16 min.", "r²SCAN DFPT permittivity and Born charges with their ground state (6 atoms, 288 k-points, 1,440-point k-mesh for the density and further k-points of its own for the field's response): 90 s on 16 vCPUs (Intel Xeon).", "phono3py and FourPhonon, phonon Boltzmann transport with three-phonon scattering and randomly sampled four-phonon processes, after a fit of force constants to given forces (6 atoms, 2,057 three-phonon q-points): 4.8 min on 16 vCPUs (AMD EPYC).", "Together these used 11 vCPU-hours."]}}